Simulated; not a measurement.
{"formula": "CuAg4", "space_group": "P4/nmm", "property": "relaxed structure and formation energy", "method": {"name": "r²SCAN", "program": "dft", "known_error": "On alloys and other crystals with few anions or none in our tests, it missed measured formation enthalpies by 0.05 eV per atom and volumes by 1.5% on average. Its competing phases and elements may have used any of our builds. Put on one zero, their energies agreed within 0.13 meV per atom in nine of ten, but about one magnetic run in fifty ended in another state."}, "notes": ["A learned potential took the relaxation's first steps, and DFT finished it. No distortion of lower symmetry was looked for, except any that an order of spins or orbitals brings, so the crystal may be unstable against one.", "The hull is built from a list of measured and predicted phases of these elements, in the same method. Most of those were relaxed by a learned potential and then loosely by DFT, which in a few left the potential's cell as it was.", "In our tests the cohesive energies of 22 transition metals missed by 0.4 eV per atom on average, and a compound carries its elements' errors in proportion.", "The states at the Fermi level are averaged over about 0.1 eV.", "A label such as Ag1 counts that element's sites, in the structure's order.", "The formation energy is relative to fcc Cu and fcc Ag.", "Our list of phases has no other structure of this formula, so none was compared."], "structure": {"origin_choice": 2, "cell": {"a": 2.892, "c": 19.272}, "sites": [["Cu", "2c", 0.25, 0.25, 0.0353], ["Ag", "2c", 0.25, 0.25, 0.2329], ["Ag", "2c", 0.25, 0.25, 0.4466], ["Ag", "2c", 0.25, 0.25, 0.6602], ["Ag", "2c", 0.25, 0.25, 0.8744]], "relaxed_in": "r²SCAN", "before_relaxation": {"source": "a calculated one from the Open Quantum Materials Database", "space_group": "P4/nmm", "origin_choice": 2, "cell": {"a": 2.9, "c": 19.881}, "sites": [["Cu", "2c", 0.25, 0.25, 0.0361], ["Ag", "2c", 0.25, 0.25, 0.2345], ["Ag", "2c", 0.25, 0.25, 0.4469], ["Ag", "2c", 0.25, 0.25, 0.6592], ["Ag", "2c", 0.25, 0.25, 0.8728]]}}, "values": {"formation_energy_eV_per_atom": 0.032, "energy_above_hull_meV_per_atom": 32, "cohesive_energy_eV_per_atom": 3.04, "band_gap_eV": 0.0, "states_at_fermi_level_per_eV_per_atom": 0.26, "unenhanced_sommerfeld_coefficient_mJ_per_K2_per_mol_of_atoms": 0.62, "density_g_per_cm3": 10.2, "volume_Å3_per_atom": 16.12, "magnetic_order": "none", "dimensions_of_bonding": 3, "is_polar": false, "nearest_neighbours_Å": {"Cu–Cu": 2.46, "Cu–Ag": 2.69, "Ag–Ag": 2.89}, "neighbours": {"Cu": "8 Cu (4 at 2.46 and 4 at 2.89 Å) and 4 Ag at 2.69 Å", "Ag1": "12 Ag (4 at 2.89, 4 at 2.90 and 4 at 2.91 Å) [cuboctahedron]", "Ag2": "12 Ag (4 at 2.89 and 8 at 2.90 Å) [cuboctahedron]", "Ag3": "12 Ag (4 at 2.89 and 8 at 2.90 Å) [cuboctahedron]", "Ag4": "4 Cu at 2.69 Å and 8 Ag (4 at 2.89 and 4 at 2.91 Å)"}, "lowest_mixture_of_other_formulas": [{"formula": "Ag", "share_of_atoms": 0.8}, {"formula": "Cu", "share_of_atoms": 0.2}], "energy_above_that_mixture_meV_per_atom": 32}, "notes_on_the_results": {"notes": ["The relaxed crystal is itself among the listed phases, one from OQMD.", "No lower state came from starting with parallel spins."]}, "run_times": {"relaxation_and_ground_state": ["The learned potential PET-MAD, first guess at the structure, which DFT may not use (10 atoms): 14 s on 4 vCPUs (Intel Xeon).", "r²SCAN single point, 5 runs (10 atoms): from 22 s (64 k-points, spin-polarised) to 53 s (576 k-points) on 4 vCPUs (Intel Xeon), summing to 2.8 min.", "r²SCAN relaxation (10 atoms, 242 k-points, 6 steps): 49 s on 4 vCPUs (Intel Xeon).", "r²SCAN relaxation (10 atoms, 576 k-points, 5 steps): 15 s on 16 vCPUs (Intel Xeon).", "r²SCAN single point with band energies (10 atoms, 288 k-points, bands at 155 k-points): 14 s on 16 vCPUs (Intel Xeon).", "Together these used 23 vCPU-minutes."]}}